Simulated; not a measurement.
{"formula": "ScFe6Sn6", "space_group": "P6/mmm", "property": "relaxed structure and formation energy", "method": {"name": "r²SCAN", "program": "dft", "known_error": "On magnetic metals in our tests, it missed measured formation enthalpies by 0.08 eV per atom and volumes by 2% on average."}, "notes": ["A learned potential took the relaxation's first steps, and DFT finished it. No distortion of lower symmetry was looked for, except any that an order of spins or orbitals brings, so the crystal may be unstable against one.", "The values with spin–orbit coupling rest on a further run, with no atom moved and the spins started along c. All the others leave it out.", "The hull is built from a list of measured and predicted phases of these elements, in the same method. Most of those were relaxed by a learned potential and then loosely by DFT, which in a few left the potential's cell as it was.", "In our tests the cohesive energies of 22 transition metals missed by 0.4 eV per atom on average, and a compound carries its elements' errors in proportion.", "The states at the Fermi level are averaged over about 0.1 eV.", "A label such as Sn1 counts that element's sites, in the structure's order.", "Our list of phases has no other structure of this formula, so none was compared.", "r²SCAN puts the magnetic metals Cr, Fe and Co too low in energy beside many of their compounds, so one that has been made can seem unstable, most of all where that element is among its competing phases. In our tests, the formation energies of CoSb, Co₂P, Zr₂Co, HfCo₂, FeGe, FeSi and Cr₃Si lay about 0.1 to 0.2 eV per atom above measured ones, but those of Pt's alloys with Cr or Fe (CrPt₃, FePt, FePt₃ and Fe₃Pt) lay about as far below. r²SCAN puts grey tin, the reference for Sn, about 0.1 eV per atom too far below white tin, the metal (against the real difference in Mehl et al., arXiv:2010.07168). So a metal's formation energy can be about 0.1 eV too high for each Sn atom, as our fit to measured intermetallics also finds, with a wide scatter. That changes its energy above the hull only where elemental Sn is a competing phase.", "r²SCAN can give a metal moments that are too large, or that the real one lacks, and can choose the wrong order."], "values": {"formation_energy_eV_per_atom": -0.059, "energy_above_hull_meV_per_atom": 51, "cohesive_energy_eV_per_atom": 4.03, "band_gap_eV": 0.0, "states_at_fermi_level_per_eV_per_atom": 0.45, "unenhanced_sommerfeld_coefficient_mJ_per_K2_per_mol_of_atoms": 1.05, "density_g_per_cm3": 8.16, "volume_Å3_per_atom": 17.1, "magnetic_order": "antiferromagnetic", "kind_of_order_is_decided_in_this_method": true, "net_moment_μB_per_formula_unit": 0.0, "formation_energy_with_spin_orbit_eV_per_atom": -0.057, "band_gap_with_spin_orbit_eV": 0.0, "states_at_fermi_level_with_spin_orbit_per_eV_per_atom": 0.45, "dimensions_of_bonding": 3, "is_polar": false, "nearest_neighbours_Å": {"Fe–Fe": 2.68, "Fe–Sn": 2.69, "Sc–Sn": 2.95}, "neighbours": {"Sc": "8 Sn (2 at 2.95 and 6 at 3.10 Å) and 12 Fe at 3.47 Å", "Fe": "4 Fe at 2.68 Å, 6 Sn (2 at 2.69, 2 at 2.74 and 2 at 2.79 Å) and 2 Sc at 3.47 Å [distorted icosahedron]", "Sn1": "6 Fe at 2.69 Å, 3 Sn at 3.10 Å and 3 Sc at 3.10 Å", "Sn2": "6 Fe at 2.74 Å and 9 Sn (3 at 3.10 and 6 at 3.45 Å)", "Sn3": "6 Fe at 2.79 Å, 1 Sc at 2.95 Å and 7 Sn (1 at 3.01 and 6 at 3.45 Å)"}, "lowest_mixture_of_other_formulas": [{"formula": "Fe", "share_of_atoms": 0.462}, {"formula": "Sn", "share_of_atoms": 0.308}, {"formula": "ScSn2", "space_group": "I4_1/amd", "share_of_atoms": 0.231, "formation_energy_eV_per_atom": -0.473, "structure_is_from": "the Materials Project"}], "energy_above_that_mixture_meV_per_atom": 51}, "structure": {"cell": {"a": 5.367, "c": 8.911}, "sites": [["Sc", "1a", 0, 0, 0], ["Fe", "6i", 0.5, 0, 0.2467], ["Sn", "2c", "1/3", "2/3", 0], ["Sn", "2d", "1/3", "2/3", 0.5], ["Sn", "2e", 0, 0, 0.331]], "relaxed_in": "r²SCAN", "before_relaxation": {"source": "a calculated one from the Materials Project", "space_group": "P6/mmm", "cell": {"a": 5.367, "c": 8.964}, "sites": [["Sc", "1a", 0, 0, 0], ["Fe", "6i", 0.5, 0, 0.2468], ["Sn", "2c", "1/3", "2/3", 0], ["Sn", "2d", "1/3", "2/3", 0.5], ["Sn", "2e", 0, 0, 0.3322]]}}, "notes_on_the_results": {"notes": ["The formation energy is relative to hcp Sc (ferromagnetic in r²SCAN, unlike the real metal; the moments lower it by about 40 meV per atom), ferromagnetic bcc Fe and grey Sn.", "The relaxed crystal is itself among the listed phases, one from the Materials Project, and the Materials Project or the COD lists a sample in its space group."]}, "run_times": {"relaxation_and_ground_state": ["r²SCAN single point, 4 runs (13 atoms): from 12 s (320 k-points, light settings) to 58 s (75 k-points, spin-polarised) on 4 vCPUs, summing to 2.8 min.", "r²SCAN single point, 15 runs (spin-polarised): from 16 s (26 atoms, 192 k-points, light settings) to 3.6 min (26 atoms, 256 k-points, light settings) on 16 vCPUs, summing to 13 min.", "r²SCAN relaxation, 3 runs (13 atoms, 245 k-points, spin-polarised): from 58 s (5 steps) to 12 min (7 steps) on 16 vCPUs (AMD EPYC), summing to 15 min.", "r²SCAN relaxation, with its SCF unconverged (13 atoms, 245 k-points, spin-polarised, 2 steps): 3.2 min on 16 vCPUs (AMD EPYC).", "r²SCAN single point with band energies (13 atoms, 486 k-points, bands at 95 k-points, spin-polarised): 74 s on 16 vCPUs (AMD EPYC).", "r²SCAN single point with density of states (13 atoms, 144 k-points, 1,152-point k-mesh for the density of states, spin-polarised): 39 s on 16 vCPUs (AMD EPYC).", "r²SCAN+SOC single point with density of states (13 atoms, 144 k-points, 1,152-point k-mesh for the density of states): 3.1 min on 16 vCPUs (AMD EPYC).", "Together these used 9.9 vCPU-hours."]}}